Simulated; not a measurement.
{"property": "hyperfine couplings of a paramagnetic defect, as ESR and ENDOR would see them", "host": "monoclinic HfO₂", "formula": "HfO2", "defect": "N on a site of O next to an interstitial H", "symbol": "N_O–H_i", "charge": 1, "spin_S": "1/2", "lies_on": "site 2 of O's 2 kinds (3 Hf at a mean 2.08 Å in the crystal)", "method": "Every coupling is calculated by DFT, and not measured, in the plane-wave PAW program VASP 6.6.1 (a patched build), with the tensors as in Szász, Hornos, Marsman and Gali (Phys. Rev. B 88, 075202). Each is under its method's name: the screened hybrid HSE06; DD-PBE0, an unscreened hybrid with a share of 1/ε∞ = 0.22 of exact exchange (with ε∞ from r²SCAN in our DFT code); the meta-GGA r²SCAN; or the GGA PBEsol. With less exact exchange a trapped carrier tends to spread further. The cell has 144 sites, on r²SCAN's lattice from our DFT code, with the Γ point alone, a cutoff of 400 eV and the PAW files H, Hf_sv, N and O. The starting structure and the spin came from an earlier search over sites, shapes and spins, in r²SCAN and HSE06 in our DFT code. HSE06 relaxed it at that spin, aiming at forces under 0.05 eV/Å. Each method was then made self-consistent at that one structure and spin, from HSE06's orbitals. The contact term includes VASP's perturbative term for the core's polarisation at N and O, which VASP finds with a GGA's potential in every method. It leaves out the frozen core's polarisation at Hf. No quadrupole coupling is given for Hf, as the field gradient there depends too much on the PAW file or on spin–orbit coupling. The calculation is scalar-relativistic, with no spin–orbit coupling, and so has no g shift and no orbital term. It has no vibrations either. Nuclear spins, moments and abundances are from EasySpin's table, after Stone (IAEA INDC(NDS)-0658 and 0650).", "lab_check": "For nuclei other than transition-metal guests' own, the method passed its check against 73 measured couplings of 45 centres: HSE06's median error in a coupling's size was 7%, with 65 within 30%. DD-PBE0's was 7%, r²SCAN's 10% and PBEsol's 19%. HSE06's median error in 16 measured quadrupole couplings' sizes was 8%, and 58 of 71 centres had the point group of their source's model. Signs weren't checked, and many of the measured values were read from abstracts or from others' tables. Another 8 measured centres have no finished calculation.", "known_error": "In tests in HSE06 on a few centres, the largest coupling of the atom with the most spin changed by up to 7% in a cell twice as large (5 centres, in SiC, AlN, Si₃N₄ and HfO₂), by up to 3% with a higher cutoff and finer grids (9 centres), and by under 1% when relaxed further (10). In the first two of those tests, weaker couplings changed by up to 11% and 6%. All of those were at the Γ point. For five more centres in smaller cells of InGaZnO₄, In₂O₃ and ZnO, three of them at a mean-value point, the higher cutoff and finer grids changed none by over 4%. In narrower gaps the spin reaches further, and the errors are larger: for Se⁺ in Si, in PBEsol, 512 sites on a mesh changed the nearest Si's coupling by about 20%, and a weaker one by over a factor of two. Each PAW file was tested on a few small radicals or free ions, against all-electron X2C in PySCF in the same functional, with the coupling's operator by our own code. Each isotope below has VASP's error in a for the worst test with s-like spin, and for the worst with pure p or d spin, whose a comes from polarisation alone, where there was such a test. Those errors are percentages of the all-electron HSE06 value, and a positive one lies on the side away from zero. With p or d spin, much of r²SCAN's and PBEsol's difference from HSE06 in a is this error in the core's treatment, so b and the atoms' spins compare the functionals more fairly. The field gradients weren't tested in that way. Quadrupole couplings of B, Zn, Ga, Ge and In may be somewhat off. Searching 61 defects again, with three times the random moves, found a lower state at 7 of their 183 stable charges (4%).", "definitions": "Couplings are for H = S·A·I, with the state's whole spin S, and include the sign of the isotope's magnetic moment. The isotropic part a is the contact term. The axial part b is half of the dipolar principal value of largest size, so an axial tensor has a + 2b along its axis and a − b across it. At g = 2, 28.0 MHz splits a line by 1 mT. Vzz is the electric field gradient's principal value of largest size, and η is |Vxx − Vyy|/|Vzz|. In the methods other than HSE06, b and Vzz are from the principal values whose axes lie nearest to HSE06's. An atom's spin is the net spin, in electrons, of all the space that is nearer to it than to any other atom, so a vacancy's is shared among its neighbours. The parts by angular momentum are those within its PAW sphere, which misses much of a diffuse orbital and can take in some of a neighbour's. Places are in Å from the defect's middle. They and the axes are in the Cartesian frame of the primitive cell below. A small v is a vacancy.", "notes": ["In the search this charge was never the lowest, at any Fermi level in the gap, so it would be seen only out of equilibrium, as after light or irradiation."], "structure_in_HSE06": {"in_words": "One H lies between the sites, with 1 N at 1.03 Å, 3 O at 2.08 to 2.38 Å and 1 Hf at 2.47 Å. One N lies 0.38 Å from a 3-fold site of O, with 1 H at 1.03 Å, 3 Hf at 2.17 to 2.50 Å and 4 O at 2.50 to 2.70 Å. Those two atoms are 1.03 Å apart.", "atoms_as_element_x_y_z_spin": ["H -0.23 0.38 0.25 0.04", "N 0.23 -0.38 -0.25 0.72", "O 0.90 2.13 0.37 0.00", "Hf -0.98 -2.14 0.14 -0.01", "Hf 2.17 0.63 -0.32 -0.01", "O -1.94 1.58 1.30 0.00", "O -1.49 1.66 -1.30 0.02", "O -0.15 -1.39 2.00 0.10", "Hf -0.48 0.18 -2.59 0.02", "O -1.92 -1.00 -1.53 0.04", "O 1.27 1.19 -2.19 0.03", "O -2.48 -0.93 1.09 0.00", "Hf -1.33 0.12 2.75 0.00", "O 0.83 -3.08 0.36 0.01", "O 2.68 -0.88 1.08 0.02", "Hf -0.86 3.18 0.10 0.00", "O 0.41 1.20 2.98 0.00", "Hf -3.10 0.56 -0.33 0.00"]}, "spin_on_all_atoms_by_element": {"HSE06": {"H": 0.04, "Hf": 0.01, "N": 0.72, "O": 0.24}, "DD-PBE0": {"H": 0.04, "Hf": 0.01, "N": 0.71, "O": 0.24}, "r²SCAN": {"H": 0.04, "Hf": 0.0, "N": 0.69, "O": 0.27}, "PBEsol": {"H": 0.04, "Hf": 0.01, "N": 0.6, "O": 0.36}}, "isotopes": {"¹⁴N": {"I": "1", "γ/2π_MHz/T": 3.078, "Q_barn": 0.02044, "natural_abundance_percent": 99.632, "tests_on_radicals": {"with s-like spin": {"all_electron_a_in_HSE06_MHz": 127, "VASP's_error_percent": {"HSE06": 2, "r²SCAN": 13, "PBEsol": 5}}, "with pure p spin": {"all_electron_a_in_HSE06_MHz": 26.2, "VASP's_error_percent": {"HSE06": 6, "r²SCAN": 67, "PBEsol": 22}}, "VASP's_error_in_b_in_HSE06_percent": 3}}, "¹H": {"I": "1/2", "γ/2π_MHz/T": 42.577, "natural_abundance_percent": 99.9885, "tests_on_radicals": {"with s-like spin": {"all_electron_a_in_HSE06_MHz": 1440, "VASP's_error_percent": {"HSE06": 0, "r²SCAN": 1, "PBEsol": 0}}}}, "¹⁷O": {"I": "5/2", "γ/2π_MHz/T": -5.774, "Q_barn": -0.0256, "natural_abundance_percent": 0.038, "tests_on_radicals": {"with s-like spin": {"all_electron_a_in_HSE06_MHz": -275, "VASP's_error_percent": {"HSE06": 3, "r²SCAN": 15, "PBEsol": 6}}, "with pure p spin": {"all_electron_a_in_HSE06_MHz": -58.8, "VASP's_error_percent": {"HSE06": 5, "r²SCAN": 69, "PBEsol": 19}}, "VASP's_error_in_b_in_HSE06_percent": 2}}, "¹⁷⁷Hf": {"I": "7/2", "γ/2π_MHz/T": 1.728, "Q_barn": 3.37, "natural_abundance_percent": 18.6, "tests_on_radicals": {"with pure d spin": "none", "with s-like spin": {"all_electron_a_in_HSE06_MHz": 511, "VASP's_error_percent": {"HSE06": 10, "r²SCAN": 10, "PBEsol": 12}}, "VASP's_error_in_b_in_HSE06_percent": -7}}}, "about_the_shells": "No symmetry was imposed on the runs. The approximate point group has those of the crystal's operations that keep the nearby atoms within 0.07 Å (0.2 Å in a flexible network, if its bonds match), and the main spins and their couplings within 15%, in HSE06 or on a mesh if one was run. Spins and tensors are averaged over it, since the supercell and its k-point often have less symmetry than the defect. Where they split like nuclei by more than that, the group found is too low. A shell is the nuclei of one element that lie about as far from the defect's middle and whose principal values match within about 5% of the largest, by symmetry or by chance. Its values are their mean, and its place, neighbours and axis are those of one of them. Only the defect's own atoms, those with the most spin and the most strongly coupled are given, and none that lies nearly as close to the defect's image in the next cell. The values are for one frozen structure, whose spin can be gathered on fewer atoms than ESR finds. A real centre that hops or tunnels between like distortions shows their average, and one on another of the host's sites may differ.", "approximate_point_group": "C1", "shells": [{"nucleus": "¹⁴N", "count": 1, "role": "the defect's own and the one with the most spin in HSE06", "place_Å": "0.23 -0.38 -0.25", "neighbours": "1 H at 1.03 Å and 3 Hf at 2.17 to 2.50 Å", "spin_on_each_atom": {"HSE06": 0.717, "DD-PBE0": 0.709, "r²SCAN": 0.688, "PBEsol": 0.596}, "spin_in_its_sphere_in_HSE06": {"s": 0.018, "p": 0.5}, "isotropic_a_MHz": {"HSE06": 24.0, "DD-PBE0": 22.9, "r²SCAN": 45.5, "PBEsol": 17.6}, "core's_part_of_a_in_HSE06_MHz": -36.4, "axial_b_MHz": {"HSE06": 36.6, "DD-PBE0": 36.3, "r²SCAN": 35.8, "PBEsol": 30.2}, "principal_values_in_HSE06_MHz": [97.2, -13.0, -12.3], "axis_of_b_in_HSE06": "0.39 -0.38 0.84", "quadrupole_coupling_eQVzz/h_MHz": {"HSE06": 4.92, "DD-PBE0": 4.87, "r²SCAN": 4.59, "PBEsol": 4.03}, "η_in_HSE06": 0.9}, {"nucleus": "¹H", "count": 1, "role": "the defect's own", "place_Å": "-0.23 0.38 0.25", "from_the_nearest_atom_with_the_most_spin_Å": 1.03, "neighbours": "1 N at 1.03 Å and 1 Hf at 2.47 Å", "spin_on_each_atom": {"HSE06": 0.041, "DD-PBE0": 0.041, "r²SCAN": 0.036, "PBEsol": 0.035}, "spin_in_its_sphere_in_HSE06": {"s": -0.011, "p": 0.006}, "isotropic_a_MHz": {"HSE06": -46.1, "DD-PBE0": -44.6, "r²SCAN": -46.5, "PBEsol": -33.2}, "axial_b_MHz": {"HSE06": 25.0, "DD-PBE0": 24.7, "r²SCAN": 24.3, "PBEsol": 21.1}, "principal_values_in_HSE06_MHz": [-90.5, -51.7, 3.97], "axis_of_b_in_HSE06": "-0.44 0.74 0.50"}, {"nucleus": "¹⁷O", "count": 1, "place_Å": "-0.15 -1.39 2.00", "from_the_nearest_atom_with_the_most_spin_Å": 2.5, "neighbours": "3 Hf at 2.05 to 2.16 Å", "spin_on_each_atom": {"HSE06": 0.101, "DD-PBE0": 0.104, "r²SCAN": 0.111, "PBEsol": 0.136}, "spin_in_its_sphere_in_HSE06": {"s": 0.003, "p": 0.088}, "isotropic_a_MHz": {"HSE06": -22.2, "DD-PBE0": -21.3, "r²SCAN": -26.5, "PBEsol": -15.6}, "core's_part_of_a_in_HSE06_MHz": 14.5, "axial_b_MHz": {"HSE06": -17.3, "DD-PBE0": -17.7, "r²SCAN": -18.6, "PBEsol": -21.3}, "principal_values_in_HSE06_MHz": [-56.8, -5.08, -4.67], "axis_of_b_in_HSE06": "-0.31 -0.50 0.81", "quadrupole_coupling_eQVzz/h_MHz": {"HSE06": 0.96, "DD-PBE0": 0.99, "r²SCAN": 1.03, "PBEsol": 1.25}, "η_in_HSE06": 0.93}, {"nucleus": "¹⁷O", "count": 1, "place_Å": "-1.92 -1.00 -1.53", "from_the_nearest_atom_with_the_most_spin_Å": 2.57, "neighbours": "4 Hf at 2.15 to 2.29 Å", "spin_on_each_atom": {"HSE06": 0.035, "DD-PBE0": 0.036, "r²SCAN": 0.039, "PBEsol": 0.044}, "spin_in_its_sphere_in_HSE06": {"s": 0.001, "p": 0.031}, "isotropic_a_MHz": {"HSE06": -8.36, "DD-PBE0": -8.01, "r²SCAN": -9.74, "PBEsol": -5.51}, "core's_part_of_a_in_HSE06_MHz": 5.12, "axial_b_MHz": {"HSE06": -6.39, "DD-PBE0": -6.47, "r²SCAN": -6.87, "PBEsol": -7.23}, "principal_values_in_HSE06_MHz": [-21.1, -2.02, -1.92], "axis_of_b_in_HSE06": "0.83 0.12 0.55", "quadrupole_coupling_eQVzz/h_MHz": {"HSE06": -0.45, "DD-PBE0": -0.46, "r²SCAN": -0.56, "PBEsol": -0.54}, "η_in_HSE06": 0.69}, {"nucleus": "¹⁷O", "count": 1, "place_Å": "1.27 1.19 -2.19", "from_the_nearest_atom_with_the_most_spin_Å": 2.7, "neighbours": "3 Hf at 2.05 to 2.14 Å", "spin_on_each_atom": {"HSE06": 0.032, "DD-PBE0": 0.033, "r²SCAN": 0.036, "PBEsol": 0.043}, "spin_in_its_sphere_in_HSE06": {"s": 0.001, "p": 0.028}, "isotropic_a_MHz": {"HSE06": -6.96, "DD-PBE0": -6.67, "r²SCAN": -8.41, "PBEsol": -4.65}, "core's_part_of_a_in_HSE06_MHz": 4.64, "axial_b_MHz": {"HSE06": -5.74, "DD-PBE0": -5.86, "r²SCAN": -6.25, "PBEsol": -6.99}, "principal_values_in_HSE06_MHz": [-18.4, -1.25, -1.18], "axis_of_b_in_HSE06": "-0.14 -0.49 0.86", "quadrupole_coupling_eQVzz/h_MHz": {"HSE06": 1.59, "DD-PBE0": 1.55, "r²SCAN": 1.39, "PBEsol": 1.35}, "η_in_HSE06": 0.51}, {"nucleus": "¹⁷⁷Hf", "count": 1, "place_Å": "-0.98 -2.14 0.14", "from_the_nearest_atom_with_the_most_spin_Å": 2.17, "neighbours": "6 O at 2.05 to 2.24 Å and 1 N at 2.17 Å", "spin_on_each_atom": {"HSE06": -0.01, "DD-PBE0": -0.01, "r²SCAN": -0.011, "PBEsol": -0.008}, "spin_in_its_sphere_in_HSE06": {"s": -0.001, "d": -0.01}, "isotropic_a_MHz": {"HSE06": -16.8, "DD-PBE0": -16.4, "r²SCAN": -18.2, "PBEsol": -14.8}, "axial_b_MHz": {"HSE06": 0.38, "DD-PBE0": 0.38, "r²SCAN": 0.38, "PBEsol": 0.49}, "principal_values_in_HSE06_MHz": [-17.5, -16.8, -16.0]}, {"nucleus": "¹⁷⁷Hf", "count": 1, "place_Å": "-0.48 0.18 -2.59", "from_the_nearest_atom_with_the_most_spin_Å": 2.5, "neighbours": "6 O at 2.03 to 2.21 Å and 1 N at 2.50 Å", "spin_on_each_atom": {"HSE06": 0.022, "DD-PBE0": 0.022, "r²SCAN": 0.019, "PBEsol": 0.022}, "spin_in_its_sphere_in_HSE06": {"p": 0.003, "d": 0.011}, "isotropic_a_MHz": {"HSE06": 5.25, "DD-PBE0": 4.69, "r²SCAN": 2.89, "PBEsol": 3.74}, "axial_b_MHz": {"HSE06": 5.92, "DD-PBE0": 5.91, "r²SCAN": 5.85, "PBEsol": 5.47}, "principal_values_in_HSE06_MHz": [17.1, -0.78, -0.55], "axis_of_b_in_HSE06": "0.41 -0.28 0.87"}, {"nucleus": "¹⁷O", "count": 1, "place_Å": "-1.49 1.66 -1.30", "from_the_nearest_atom_with_the_most_spin_Å": 2.87, "neighbours": "4 Hf at 2.16 to 2.30 Å and 1 H at 2.38 Å", "spin_on_each_atom": {"HSE06": 0.019, "DD-PBE0": 0.02, "r²SCAN": 0.022, "PBEsol": 0.026}, "spin_in_its_sphere_in_HSE06": {"s": 0.001, "p": 0.017}, "isotropic_a_MHz": {"HSE06": -4.23, "DD-PBE0": -4.04, "r²SCAN": -5.41, "PBEsol": -2.71}, "core's_part_of_a_in_HSE06_MHz": 2.79, "axial_b_MHz": {"HSE06": -3.61, "DD-PBE0": -3.69, "r²SCAN": -4.08, "PBEsol": -4.49}, "principal_values_in_HSE06_MHz": [-11.4, -0.64, -0.62], "axis_of_b_in_HSE06": "-0.58 0.67 -0.47", "quadrupole_coupling_eQVzz/h_MHz": {"HSE06": -0.7, "DD-PBE0": -0.7, "r²SCAN": -0.69, "PBEsol": -0.69}, "η_in_HSE06": 0.29}], "agreement_between_methods": {"about": "Each is against HSE06. The overlap is 1 − Σ|s − s′|/Σ(|s| + |s′|) over all atoms, and is 1 where their spins are the same. The counts and the mean are over the shells above that have a principal value of 5 MHz or more in HSE06, and the mean is of the changes' sizes, in the principal value whose axis lies nearest to that of HSE06's largest. DD-PBE0 has nearly HSE06's share of exact exchange in this host, so their agreement is little test.", "DD-PBE0": {"overlap_of_the_atoms'_spins": 0.99, "shells_with_the_same_sign_of_a": "8 of 8", "same_strongest_shell": true, "mean_change_in_the_largest_principal_value_percent": 1}, "r²SCAN": {"overlap_of_the_atoms'_spins": 0.96, "shells_with_the_same_sign_of_a": "8 of 8", "same_strongest_shell": true, "mean_change_in_the_largest_principal_value_percent": 12}, "PBEsol": {"overlap_of_the_atoms'_spins": 0.88, "shells_with_the_same_sign_of_a": "8 of 8", "same_strongest_shell": true, "mean_change_in_the_largest_principal_value_percent": 10}}, "host_crystal": {"space_group": "P2_1/c", "primitive_cell_Å": ["5.1136 0.0000 -0.0068", "0.0000 5.1816 0.0000", "-0.8647 0.0000 5.2237"], "supercell_matrix": [[-1, 2, -1], [1, 2, 1], [2, -1, -1]], "nearest_image_Å": 12.4}, "run_times": ["a rough start in PBEsol or PBEsol+U, an HSE06 relaxation, and the couplings in HSE06 and then in the three other methods, in VASP (145 atoms): 6,733 s on 16 vCPUs (Intel Xeon)."]}